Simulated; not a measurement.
{"formula": "Ba4Sn3O10", "space_group": "Cmce", "property": "Bader charges", "method": {"name": "r²SCAN, with Bader's analysis of the density", "program": "our DFT code", "known_error": "In our tests on over 100 crystals, our DFT code's and VASP's mean charges of an element differed by 0.01 e in the median, and by about 0.3 e at most, in perchlorates, where our DFT code's match a calculation with all the electrons."}, "notes": ["Sites are numbered by element in the order of the structure's list, and are given only where an element's atoms differ by 0.05 e or more.", "A Bader charge is not an oxidation state: in a salt it's usually smaller, and in an alloy it also counts how the atoms share the space.", "Our own script averages the atoms' charges, and gives any maximum of the density on a bond between two like atoms of a non-metal or metalloid to those atoms.", "The values leave out spin–orbit coupling.", "The remaining notes are on the crystal's structure and ground state.", "The gap in r²SCAN is typically 20 to 30% too narrow, by our tests."], "caution": "The crystal's structure or ground state is in some doubt; see the notes after the results.", "values": {"mean_charges_e": {"Ba": 1.6, "Sn": 2.46, "O": -1.38}, "charges_of_unlike_sites_e": {"Sn1": 2.43, "Sn2": 2.48}, "mean_basin_volumes_Å3": {"Ba": 24.2, "Sn": 9.9, "O": 15.1}}, "structure": {"cell": {"a": 5.983, "b": 13.424, "c": 13.841}, "sites": [["Ba", "8f", 0, 0.032, 0.3573], ["Ba", "8f", 0, 0.2357, 0.114], ["Sn", "4a", 0, 0, 0], ["Sn", "8f", 0, 0.1353, 0.8452], ["O", "8e", 0.25, 0.3858, 0.25], ["O", "8f", 0, 0.0315, 0.1456], ["O", "8f", 0, 0.2181, 0.3362], ["O", "16g", 0.2271, 0.1116, 0.9622]], "relaxed_in": "r²SCAN", "starting_structure": "a calculated one from the Materials Project"}, "ground_state": {"method": "r²SCAN", "program": "our DFT code", "energy_above_hull_meV_per_atom": 80, "magnetic_order": "none"}, "notes_on_the_results": {"notes": ["The remaining notes are on the crystal's structure and ground state.", "The crystal lies 80 meV per atom above another structure of this formula, one from the Materials Project in space group I4/mmm."]}, "run_times": {"this_property": ["Our DFT code, r²SCAN single point with Bader charges (34 atoms, 80 k-points): 20 s on 16 vCPUs (AMD EPYC)."]}}